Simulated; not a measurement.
{"formula": "B4C", "space_group": "Cm", "property": "sound speeds, the Debye temperature, and rough estimates of the thermal conductivity", "method": {"name": "Christoffel's equation for sound, starting from the crystal as relaxed in optB88-vdW", "program": "VASP 6.6.1", "run_in": "optB88-vdW", "by_quantity": ["Debye temperature, longitudinal speed of sound, transverse speed of sound: optB88-vdW, from the elastic constants"], "in_general": "The elastic constants, from strained cells in the ground state's own method, give the speeds and the Debye temperature. Cahill's model gives the conductivity of a glass, and Slack's formula a rough one for the crystal, with no scattering calculated and the anharmonicity guessed from Poisson's ratio. In our test on 51 measured crystals, with r²SCAN's elastic constants, Slack's was typically off by a factor of 2.6, either way. The ground state's own program gives the stresses. Our own scripts fit the elastic constants to them, and apply the published formulas.", "caveats": ["Real boron carbide has mostly B₁₁C icosahedra and C–B–C chains, and is rhombohedral because the C takes different places in different icosahedra. In this ordered monoclinic model it always takes the same."]}, "values": {"longitudinal_sound_speed_of_a_polycrystal_in_km/s": 14.15, "shear_sound_speed_of_a_polycrystal_in_km/s": 8.93, "Debye_mean_of_the_sound_speeds_in_km/s": 9.79, "highest_sound_speed_in_any_direction_in_km/s": 15.01, "lowest_sound_speed_in_any_direction_in_km/s": 7.97, "acoustic_impedance_of_a_polycrystal_in_MRayl": 35.7, "Debye_temperature_from_the_elastic_constants_in_K": 1505, "least_lattice_thermal_conductivity_at_300_K_by_Cahill's_model_in_W/(m_K)": 1.86, "lattice_thermal_conductivity_at_300_K_by_Slack's_formula_in_W/(m_K)": 97.1}, "structure": {"cell": {"a": 8.775, "b": 5.61, "c": 5.059, "beta": 118.83}, "sites": [["B", "2a", 0, 0, 0], ["B", "2a", 0.1854, 0, 0.6572], ["B", "2a", 0.3836, 0, 0.6315], ["B", "2a", 0.6941, 0, 0.8094], ["B", "4b", 0.0247, 0.1626, 0.3241], ["B", "4b", 0.1326, 0.2568, 0.1192], ["B", "4b", 0.2512, 0.2542, 0.5141], ["B", "4b", 0.3573, 0.1612, 0.3047], ["C", "2a", 0.1966, 0, 0.9939], ["C", "2a", 0.5731, 0, 0.9239], ["C", "2a", 0.8173, 0, 0.7012]], "relaxed_in": "optB88-vdW", "starting_structure": "a calculated one from the Materials Project"}, "notes_on_the_results": {"notes": ["Sound, from the elastic constants by VASP's optB88-vdW: in a polycrystal 14.15 km/s lengthwise and 8.93 in shear, from a bulk modulus of 237 GPa, a shear modulus of 201 GPa and a density of 2.52 g/cm³. Its acoustic impedance is 35.7 MRayl.", "The three waves' speeds in km/s are 14.11, 8.70 and 8.57 along a; 14.65, 9.54 and 8.01 along b; 13.92, 9.74 and 8.31 along c. Over all directions they range from 7.97 to 15.01.", "Debye temperature: 1505 K, from a mean speed of 9.79 km/s, which is over the single crystal's directions and weights the slowest waves most.", "Cahill's model gives 1.86 W/(m K) at 300 K for the conductivity that its lattice would have as a glass, which is roughly the least that it could have.", "Slack's formula gives 97 W/(m K) at 300 K, for 15 atoms in the primitive cell and a Grüneisen parameter of 1.17, which is only guessed from Poisson's ratio, 0.17. No scattering of phonons was calculated."]}, "run_times": {"this_calculation": ["The learned potential PET-OMat, finite-difference Hessian to precondition DFT's relaxation, 9 runs (15 atoms): 9 to 15 s each on 4 vCPUs (AMD EPYC), summing to 1.8 min.", "VASP, optB88-vdW relaxation in a fixed cell for the elastic constants, 9 runs (15 atoms, 180 k-points): from 50 s (2 steps) to 3.6 min (4 steps) on 32 vCPUs (AMD EPYC), summing to 18 min.", "Together these used 9.9 vCPU-hours."]}}